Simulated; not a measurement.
{"formula": "MgHf2Pd3", "space_group": "P-3m1", "property": "orbital make-up of the electronic states", "method": {"name": "r²SCAN, with Löwdin's projections of the states", "program": "our DFT code", "known_error": "In our tests on 61 crystals, our DFT code and VASP agreed within 0.05 eV on a centre and 1 point on a share nine times in ten, but another choice of orbitals often changes a share by 10 to 60% of itself, and typically moves a centre by 0.1 eV, or by 0.3 for an early metal's d and 0.7 for a metal's p."}, "notes": ["Our DFT code projects the states on free atoms' orbitals, made orthogonal by Löwdin's method, and our own script averages over energy, so counts and shares are approximate.", "A shell's centre is the mean energy of the middle 80% of its filled states, over all its element's atoms, and its marks are the means around their 10% and 90% points. Its count includes its share of the bonds, so a formally empty shell has one too.", "Energies are from the Fermi level, and states are counted down to −12 eV, or −17 for Hf 5d. A shell may have gaps between its marks, so its centre is a mean and needn't be a level. Weight in a distant band can pull a mark far out, and the centre too.", "Densities of states are of both spins, and are converged to about 5%, except beside narrow peaks and in dips. Those at the Fermi level are averaged over about 0.1 eV, so beside a steep edge they take in its tail.", "The rest of the states lies in shells that aren't named, such as most elements' outer s, or in no orbital, as between the atoms. Most metals' empty p shells aren't projected on, so their neighbours' counts and shares take in part of that weight.", "These states are calculated without spin–orbit coupling, which would split Hf 5d."], "structure": {"cell": {"a": 4.629, "c": 11.347}, "sites": [["Mg", "2d", "1/3", "2/3", 0.1659], ["Hf", "1a", 0, 0, 0], ["Hf", "1b", 0, 0, 0.5], ["Hf", "2d", "1/3", "2/3", 0.6787], ["Pd", "2c", 0, 0, 0.2511], ["Pd", "2d", "1/3", "2/3", 0.4329], ["Pd", "2d", "1/3", "2/3", 0.9223]], "relaxed_in": "r²SCAN", "starting_structure": "a calculated one from the Alexandria database"}, "values": {"filled_shells": {"Hf 5d": {"electrons_per_atom": 2.9, "centre_eV": -2.85, "lower_mark_eV": -5.2, "upper_mark_eV": -0.3}, "Pd 4d": {"electrons_per_atom": 9.2, "centre_eV": -3.9, "lower_mark_eV": -5.1, "upper_mark_eV": -2.5}}, "states_at_the_fermi_level_per_eV_per_atom": 0.59, "mean_states_per_eV_per_atom_in_ranges_from_the_fermi_level": {"−1.5 to 0 eV": 0.52, "−0.3 to 0 eV": 0.58, "0 to 0.3 eV": 0.64, "0 to 1.5 eV": 0.63}, "shares_at_the_fermi_level_percent": {"Hf 5d": 54, "Pd 4d": 18, "the rest": 27}, "states_at_the_fermi_level_per_eV_per_atom_of_its_element": {"Hf 5d": 0.96, "Pd 4d": 0.22}}, "ground_state": {"method": "r²SCAN", "program": "our DFT code", "energy_above_hull_meV_per_atom": 27, "magnetic_order": "none"}, "notes_on_the_results": {"notes": ["Within 1.5 eV of the Fermi level the density of states, per eV and atom and averaged over about 0.1 eV, is highest (0.95) at +0.70 eV. It stays above half of that from −1.23 to +0.93 eV. Within 1.5 eV of the Fermi level it is lowest (0.25) at +1.20 eV."]}, "run_times": {"this_property": ["Our DFT code, r²SCAN single point with density of states (12 atoms, 243 k-points, 1,536-point k-mesh for the density of states): 18 s on 16 vCPUs (AMD EPYC)."]}}